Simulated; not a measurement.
{"formula": "SrIrO3", "space_group": "Cmcm", "property": "band gap", "method": {"name": "HSE06, without phonons or spin–orbit coupling", "program": "dft", "known_error": "In our one test on a magnet of a 4d or 5d metal HSE06's gap was about 2 eV wider than the measured one, and in 44 magnetic insulators of 3d metals it missed by 0.7 eV on average."}, "notes": ["Whether the gap is direct is judged in the zone of the magnetic cell, which is twice as large as the crystal's primitive cell and folds its bands.", "HSE06 with spin–orbit coupling isn't set up here for magnets.", "Spin–orbit coupling, which is left out, may change this gap.", "An atomic sphere holds only a third to three quarters of a 4d or 5d ion's spin.", "The remaining notes are on the crystal's structure and ground state.", "Without a U, r²SCAN can turn an insulating oxide or halide with moments into a metal.", "The magnetic orders were compared without spin–orbit coupling, which is strong on Ir, and can change which is lowest.", "r²SCAN can give a metal moments that are too large, or that the real one lacks, and can choose the wrong order."], "caution": "Some of these results are doubtful; see the notes after them.", "values": {"band_gap_eV": 0.76, "gap_type": "direct", "least_direct_gap_eV": 0.76, "band_gap_with_spin_orbit_eV": null, "sizes_of_the_largest_moments_within_atomic_spheres_μB": {"Ir": 0.48, "O": 0.16}}, "measured": ["Measured on SrIrO3 (Pnma): band gap 0 eV (a metal, no gap)."], "structure": {"cell": {"a": 3.231, "b": 10.178, "c": 7.474}, "sites": [["Sr", "4c", 0, 0.2482, 0.25], ["Ir", "4a", 0, 0, 0], ["O", "4c", 0, 0.934, 0.25], ["O", "8f", 0, 0.3805, 0.5453]], "relaxed_in": "r²SCAN", "starting_structure": "a calculated one from the Open Quantum Materials Database"}, "ground_state": {"method": "r²SCAN", "program": "dft", "energy_above_hull_meV_per_atom": 0, "band_gap_eV": 0.0, "band_gap_with_spin_orbit_eV": 0.0, "magnetic_order": "antiferromagnetic"}, "notes_on_the_results": {"notes": ["HSE06's state is the lower of two that were found with the d or f orbitals filled differently, by 3 meV per atom.", "HSE06 can hold up moments and open a false gap in a compound of a 4d or 5d metal that is really a metal, as many ruthenates and molybdates are.", "The structure was relaxed as a metal's, since r²SCAN leaves it no gap.", "The remaining notes are on the crystal's structure and ground state.", "Spin–orbit coupling takes the ground state's density of states at the Fermi level from 0.27 to 0.38 per eV per atom."]}, "run_times": {"this_property": ["HSE06 single point with band energies (20 atoms, 96 k-points, bands at 4 k-points, spin-polarised): 3.4 min on 16 vCPUs (AMD EPYC).", "PBEsol+U single point, 3 runs (20 atoms, 12 k-points, spin-polarised): 14 to 69 s each on 4 vCPUs (AMD EPYC), summing to 98 s.", "PBEsol+U search for the lowest filling of the orbitals (20 atoms, 12 k-points, spin-polarised, light settings): 3.7 min on 4 vCPUs (AMD EPYC).", "PBEsol+U single point, 2 runs (20 atoms, 12 k-points, spin-polarised): 9 to 11 s each on 4 vCPUs (AMD EPYC).", "HSE06 single point with band energies, 2 runs (20 atoms, 96 k-points, spin-polarised): 8.5 min (bands at 4 k-points) and 12 min (bands at 7 k-points) on 32 vCPUs (AMD EPYC).", "Together these used 12 vCPU-hours."]}}